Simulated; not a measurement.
{"film": "MoSi2", "face": "tetragonal MoSi₂(112)", "precursor": "MoO2Br2", "co_reactants": ["SiH4"], "about": "A calculated cycle of thermal atomic layer deposition (ALD), in growth on one face of the film itself, so it says nothing of nucleation on another material. Its values are calculated, and use a measurement only where they say so. The precursor and the process may never have been tried, and volatility wasn't calculated. * marks an adsorbed species, (g) a gas and (s) a solid. Formulas show which atoms are joined, and no multiple bonds.", "caveat": "In rev-vdW-DF2's tests of this slab with Cl, CO and an adatom, a finer k-mesh than the energies' moved an energy of adsorption by up to 0.02 eV (1.8%), a wider cell (where the site was the same) by 0.03 eV (2.3%), and more held layers by 0.09 eV (7.4%), where the percentages are of those energies' mean size. Its outer atoms shift off their symmetric places, in patterns that lie within 0.02 eV a cell of one another. The film is taken to be this form of the crystal, though it may grow in another, or be amorphous.", "series": ["Thermal ALD on tetragonal MoSi₂(112) with SiH4, in which the metal's precursor changes", "Thermal ALD on tetragonal MoSi₂(112) from MoO2Br2, in which the co-reactant changes", "Thermal ALD from MoO2Br2 and SiH4, in which the film or its face changes"], "conditions": "MoO2Br2 at 10 Pa for 2 s, then SiH4 at 100 Pa for 10 s, each followed by 5 s in vacuum.", "method": {"slab": "The slab was cut from the crystal at rev-vdW-DF2's lattice (a = 3.215, c = 7.867 Å), and is 8.3 Å thick, with its lowest 57% of atoms held and Si outermost. In rev-vdW-DF2 it had the lowest surface energy of 19 endings of 9 low-index faces that aren't polar, each in its smallest cell, at chemical potentials midway between those of the film's equilibria with its two neighbouring solids.", "dft": "Plane-wave PAW DFT in our DFT code. Each adsorbed fragment and each step was calculated alone on a slab about 11 to 14 Å wide. Learned potentials proposed poses and paths, and rev-vdW-DF2 gave the structures and the adsorbates' harmonic vibrations. r²SCAN+rVV10, optB88-vdW and RPBE are single points on those. optB88-vdW is close kin to rev-vdW-DF2, so their agreement shows little. RPBE has no dispersion, and can leave a molecule unbound on those structures, which acts as a false barrier to its landing, so its kinetics means little for bulky precursors.", "network": "The steps were listed by rule: the loss of each ligand, the scissions of small fragments, chosen transfers of H and of ligands, and the ways to volatile products. A step outside that list may be faster. A metal complex or silane that any of our cycles doses is taken only in the pose in which it lands, even where a step makes it on the face. Some have a form that is lower by 0.2 to about 2 eV, so such a step can be far too slow.", "rates": "Harmonic transition-state theory, on the adsorbates' own modes less a saddle's lowest, with those under 50 cm⁻¹ raised to that, and ideal gases with their full entropy. There's no tunnelling, and equivalent paths count once. Diffusion and a molecule's landing in its adsorbed state are assumed to have no barrier. An atom joins or leaves a solid, with no barrier, as a bare adatom. On a flat face a lone one usually lies well above the solid, so the last ligand may leave more easily at a real step or island. A metal atom can also do so with one of the face's O, as at a kink, and in a further run with one halogen. Either can give etching, which may or may not be real. Where DFT's layers of a compound film's own elements, or of Al or Zn, gather into islands, atoms also pass straight between those and the solids, which can speed etching as well as growth, though a step's values are a lone adatom's. Other atoms first have to leave theirs.", "simulation": "Our own mean-field rate equations, with 15 sites a nm² and nothing fitted to measurements, ran from the clean face for up to 100 cycles. Residues can go on building up for thousands, so even a growth that isn't marked as still changing may later fall, or stop. By-products never return, one with a metal, Si or B but no C or H leaves no faster than its vapour pressure in that functional allows (where it isn't also a reactant, and the calculated solids and 100 Pa of O2 can make it up; RPBE's is often many powers of ten above the others', and can give false etching), and the face keeps its structure. In a cycle, residues stay on top and block the face, and a solid that their chemical potentials favour is only noted. The precursor was also run by itself, on the steps that all its cycles on this face share, and once more with its metal's carbides, nitrides, oxides and phosphides free to grow and one atomic layer of the film within reach. Any carbon of its own can also become graphite, with no barrier, in a third such run, and in no other. In those three its own O, and its N except on a nitride, are crowded as its other fragments are. No other solid has a surface of its own, so the model can miss the growth of an oxide that ends a real window. The cycles ended sooner only where they repeated exactly, or were very slow to integrate. Any others are marked as still changing if their deposit varied by over 5% plus 0.005 atoms a nm² in the last 30, unless they swing. A swing's mean can depend on the time steps. The metal and each calculated compound of the film's two elements can grow, with no barrier to nucleation or to mixing, though a bare metal atom reaches a compound only through its pure solid, and one atomic layer of the earlier film can react in each cycle, or in the whole of a reactant's run by itself. Many windows rest on that depth. Si or B that nothing takes up stays adsorbed, so its dose limits itself by assumption. Bare foreign adatoms that are under 1e-20 a site name no solid, unless the face also holds islands of them, or bare carbon chains.", "crowding": "A fragment's binding weakens as in DFT's layers of it, or of one with the same two or more atoms other than H, and steeply beyond the densest, which a small cell can make too sharp for a large ligand. Any other, and NH3, is raised by the layer's spreading pressure times its van der Waals footprint, and if it's volatile by at most its binding. Any attraction in DFT's layers is left out, unless single atoms gather into islands. A gas with a calculated vapour pressure counts as volatile above 1e-4 Pa, a sharp switch that can itself start or stop the growth. Only this cycle's own layers lend their curves, so another cycle on this face may crowd the same fragment differently. A molecule that may lie on top of the layer takes almost no room, so one that evaporates slowly can pile up past a layer. A metal complex's saddle is raised as its reactants are, and any other by the mean of its two sides. There are no hydrogen bonds between unlike species, so NH3 and H2O are hindered too much. In 5678 of our rev-vdW-DF2 calculations of a fragment or a saddle in a layer of another, made after this rule was chosen, the mean rise was 0.52 eV, and 0.80 eV by this rule, whose mean error was 0.50 eV (77% of the rises' mean size). 40% of those layers were of O, CO, Cl or F, and 75% on pure metals. A full layer can jam, since a step's products need their whole size in it, which can give a false lack of growth. Growth can be very sensitive to those sizes: making one residue 7% smaller cut one cycle's a hundredfold, and giving fragments that differ only in H their own sizes, in place of one, moved some onsets by over 200 K, in several functionals alike. The model also assumes that H crowds only H, that bare metal atoms crowd only each other, that a co-reactant's own O, N, halogen, Si, B, Al or Zn species crowd only each other (but for O beside a halide or oxide precursor), and that all the rest crowd each other. In DFT's layers those groups do crowd each other. The assumption stands in for a real layer's defects and for reactions on top of it, so the groups' amounts can add up to more than a real face holds. One further run has a single group."}, "checks_against_measurements": ["This model missed our pass mark against published processes (70% of each outcome right, and temperatures within 50 K, better than guessing their median and 75% in order). So did an earlier version, whose cases guided its changes. It ran at its own doses, on flat faces, and is fitted to no case, but wasn't built blind to any. Growth counted, self-limited or not, at any temperature that the paper tried, unless one foreign solid stayed favoured. The figures are rev-vdW-DF2's. Its new cases are too few for a pass. Of 6 processes that grew the metal, it grew it in 3, but all of those are just old cases with one more dose. In 6 that grew an oxide or a nitride, it grew no metal, but nothing else either. For 7 precursors, its temperatures of decomposition were a mean 219 K from the published ones (42% of the absolute temperature; +162 K with its sign), or 120 K (23%; +40 K) if their carbon can become graphite, against 85 K for guessing their median. Many of the published ones are only upper bounds, and one is disputed. On the old cases, which are no test of the changes, it grew the metal in 19 of the 24 that did (RPBE in 4, and rev-vdW-DF2 in 2 if every adsorbate crowds every other), and wrongly in 3 of the 11 that didn't. It was off by 78 K (16%; +58 K) in 18 lowest reported temperatures of growth, against 47 K for guessing, and by 267 K (50%; +255 K) in 8 of decomposition, or 126 K (24%; +37 K) with graphite, against 86 K. Temperatures outside 50 to 650 °C count as those ends, and without graphite 9 of the 15 precursors didn't decompose below 650 °C. Most of the processes that grew the metal burn the ligands of Ru, Rh or Ir, and none confirms the model's growth from a chloride, or of a silicide or an aluminide.", "Against the tabulated enthalpies of 26 whole reactions of 12 precursors (halides, carbonyls and RuO₄), for each molecule of precursor, the mean absolute error was 1.57 eV (47% of the mean size) in rev-vdW-DF2, 1.59 (47%) in r²SCAN+rVV10, 1.94 (57%) in optB88-vdW and 1.76 (52%) in RPBE. Every one was too far uphill in every method, so the methods' spread doesn't show this error. VASP repeated three of them in all but RPBE, and was a further 0.05 to 0.36 eV uphill (2% to 13% of the error). In rev-vdW-DF2, 93 differences between them of over 0.3 eV (5.1 on average) were 15% off, and 95% had the right sign. So rev-vdW-DF2 missed our pass mark (0.5 eV and 15%). For 3 that burn two precursors' ligands, the mean absolute error was 5.53 eV (8.9% of the mean size) in rev-vdW-DF2, 4.46 (7.1%) in r²SCAN+rVV10, 5.67 (9.1%) in optB88-vdW and 4.88 (7.8%) in RPBE. So rev-vdW-DF2 missed our pass mark (the same).", "Against 15 barriers of small molecules on Ru, Rh, Ir and NiAl, derived from measurements (three are those of functionals that match molecular beams, one of them RPBE), the mean absolute error was 0.41 eV (46% of the mean size) in rev-vdW-DF2, 0.50 (55%) in r²SCAN+rVV10, 0.35 (39%) in optB88-vdW and 0.16 (18%) in RPBE. On average rev-vdW-DF2 put the 7 from the gas 0.56 eV (77%) too low, the 5 splittings on the surface 0.29 eV (31%) too low and the 3 recombinations 0.28 eV (22%) too high. In rev-vdW-DF2, 29 differences between them of over 0.2 eV (0.87 on average) were 58% off, and 86% had the right sign. So rev-vdW-DF2 missed our pass mark (0.2 eV and 25%, with differences under 50% off and 85% right in sign). RPBE met it. Trends between faces are barely tested. No measured case had a halogen, a precursor or a large ligand, or was on Mo or a silicide.", "Against 9 binding energies of H, O and small molecules on Ru, Rh and Ir, derived from measurements, the mean absolute error was 0.33 eV (29% of the mean size) in rev-vdW-DF2, 0.49 (43%) in r²SCAN+rVV10, 0.33 (29%) in optB88-vdW and 0.29 (25%) in RPBE. In rev-vdW-DF2, all of them were too strong. RPBE's error is mostly that of NH₃ and two alkanes, which it binds too weakly or not at all. In rev-vdW-DF2, 7 differences between them of over 0.2 eV (0.61 on average) were 25% off, and 100% had the right sign. So rev-vdW-DF2 missed our pass mark (0.2 eV and 25%, with differences under 50% off and 85% right in sign). Trends between faces are barely tested. No measured case had a halogen, a precursor or a large ligand, or was on Mo or a compound."], "this_network": {"fragments": 45, "steps": {"with a saddle": 66, "with no saddle on their lowest proposed path": 2, "with an estimated top": 3}, "layers": 8}, "how_steps_are_given": "Each functional's list is the reaction energy and the barrier (electronic, in eV), and log10 of the rate constant per second at 200, 300 and 400 °C. All are for the bare face, and count from reactants that lie apart, so crowding changes them. A rate is the constant times each reactant's coverage, and a landing's is for one site at its dose's pressure. The bonds and the prefactor are rev-vdW-DF2's, and the prefactor goes with the electronic barrier at 300 °C. The lists of fastest steps rank only scissions, chosen transfers and desorption, and not additions or most other reverse steps, which may be faster.", "cycle": {"simulation": "rev-vdW-DF2's at 575 °C", "outcome": "self-limited growth, with solid SiO2 favoured", "its last cycle's balance for each Mo atom, to two figures, without traces but with side reactions, which an endless supply of gas can make huge": "1.3 MoO2Br2(g) + 5.3 SiH4(g) → MoSi2(s) + 0.27 MoOBr2(g) + SiBr2(g) + 2.3 SiO(g) + 11 H2(g)", "route": "One closed route along that cycle's net flows, for one unit of MoSi2. Others run beside it, so its net reaction needn't be the balance.", "net": {"reaction": "MoO2Br2(g) + 5 SiH4(g) → MoSi2(s) + SiBr2(g) + 2 SiO(g) + 10 H2(g)", "electronic energy, and free energy at 200, 300 and 400 °C with each gas at 1 bar, in eV": {"rev-vdW-DF2": [1.21, -3.04, -3.84, -4.67], "r²SCAN+rVV10": [2.19, -2.07, -2.87, -3.7], "optB88-vdW": [1.78, -2.47, -3.28, -4.1], "RPBE": [2.06, -2.2, -3.0, -3.82]}, "agreement": "The functionals agree on the sign at 300 °C, where they differ by up to 0.97 eV, or 30% of its mean size.", "by_other_methods": {"about": "Enthalpy at 298 K, partly from measurement. The gases and the solid's free atoms are in each method, in Gaussians, with rev-vdW-DF2's vibrations. The atoms condense by their elements' measured enthalpies of sublimation (CRC Handbook, 2000), and a compound forms from its elements in rev-vdW-DF2. It has no spin–orbit coupling, whose lowering of a heavy atom would put deposition further downhill. No rate or simulation uses it. Against the tabulated enthalpies of 12 reductions of gaseous halides and oxides by H₂, the mean absolute error was 0.46 eV (20% of the mean size) in ωB97M-V, 0.55 (23%) in ωB97M(2) and 0.35 (15%) in CCSD(T). So ωB97M-V missed our pass mark (0.5 eV and 15%). On the 26 reactions by which the slabs' methods were checked, the mean absolute error was 0.72 eV (21% of the mean size) in ωB97M-V, 0.85 (25%) in ωB97M(2) and 0.32 (9.4%) in CCSD(T). On the 3 that burn ligands, the mean absolute error was 1.68 eV (2.7% of the mean size) in ωB97M-V, 1.68 (2.7%) in ωB97M(2) and 0.32 (2.1%) in CCSD(T) (on the 1 that gave a value). No scored case had Rh or Ir.", "enthalpy_at_25_°C_eV": {"CCSD(T)": -0.01, "ωB97M-V": -0.38, "ωB97M(2)": 0.62}}}, "doses": [{"dose": "MoO2Br2", "sum": "MoO2Br2(g) + 3 Si* → MoSi2(s) + SiBr2(g) + 2 O*", "steps": [{"step": "MoO2Br2(g) → MoO2Br2*", "rev-vdW-DF2": [-3.04, 0.0, 3.7, 3.6, 3.6], "r²SCAN+rVV10": [-3.33, 0.0, 3.7, 3.6, 3.6], "optB88-vdW": [-3.1, 0.0, 3.7, 3.6, 3.6], "RPBE": [-1.43, 0.0, 3.7, 3.6, 3.6]}, {"step": "MoO2Br2* → MoO2Br* + Br*", "rev-vdW-DF2": [-1.07, 0.11, 11.5, 11.7, 11.8], "r²SCAN+rVV10": [-1.29, 0.0, 13.0, 13.1, 13.1], "optB88-vdW": [-1.01, 0.15, 11.1, 11.3, 11.5], "RPBE": [-1.37, 0.11, 11.5, 11.7, 11.8], "bonds_at_the_saddle": "Mo–Br 3.33 Å", "log10_prefactor": 12.6}, {"step": "MoO2Br* → MoO2* + Br*", "rev-vdW-DF2": [-0.18, 0.18, 10.4, 10.7, 11.0], "r²SCAN+rVV10": [-0.31, 0.23, 9.8, 10.3, 10.6], "optB88-vdW": [-0.18, 0.2, 10.2, 10.6, 10.9], "RPBE": [-0.35, 0.19, 10.3, 10.7, 10.9], "bonds_at_the_saddle": "Mo–Br 2.94 Å", "log10_prefactor": 12.3}, {"step": "MoO2* → MoO* + O*", "rev-vdW-DF2": [0.28, 1.18, 0.2, 2.4, 3.9], "r²SCAN+rVV10": [0.42, 1.35, -1.7, 0.8, 2.6], "optB88-vdW": [0.26, 1.17, 0.2, 2.4, 3.9], "RPBE": [0.41, 1.38, -2.0, 0.6, 2.4], "bonds_at_the_saddle": "Mo–O 2.21 Å", "log10_prefactor": 12.7}, {"step": "MoO* → Mo(s) + O*, as at a kink, with no saddle by assumption", "reaction_energy_eV": {"rev-vdW-DF2": -0.27, "r²SCAN+rVV10": -0.16, "optB88-vdW": -0.31, "RPBE": 0.09}}, {"step": "1/2 Mo(s) + Si* → 1/2 MoSi2(s)", "times": "2", "reaction_energy_eV": {"rev-vdW-DF2": -0.72, "r²SCAN+rVV10": -0.85, "optB88-vdW": -0.66, "RPBE": -0.72}}, {"step": "Br* + Si* → SiBr*", "rev-vdW-DF2": [0.58, 0.79, 3.5, 5.0, 6.0], "r²SCAN+rVV10": [0.55, 0.84, 3.0, 4.6, 5.7], "optB88-vdW": [0.6, 0.75, 4.0, 5.4, 6.4], "RPBE": [0.61, 0.86, 2.8, 4.4, 5.5], "bonds_at_the_saddle": "Si–Br 2.42 Å", "log10_prefactor": 11.9}, {"step": "SiBr* + Br* → SiBr2*", "rev-vdW-DF2": [0.3, 0.46, 7.1, 8.0, 8.6], "r²SCAN+rVV10": [0.35, 0.57, 5.9, 7.0, 7.7], "optB88-vdW": [0.22, 0.4, 7.7, 8.4, 9.0], "RPBE": [0.43, 0.6, 5.5, 6.7, 7.5], "bonds_at_the_saddle": "Br–Si 2.45 Å", "log10_prefactor": 12.0}, {"step": "SiBr2* → SiBr2(g)", "rev-vdW-DF2": [2.22, 2.22, -5.4, -1.5, 1.2], "r²SCAN+rVV10": [2.57, 2.57, -9.2, -4.7, -1.5], "optB88-vdW": [2.19, 2.19, -5.2, -1.3, 1.4], "RPBE": [1.41, 1.41, 3.1, 5.5, 7.2], "log10_prefactor": 18.0}]}, {"dose": "SiH4", "sum": "5 SiH4(g) + 2 O* → 2 SiO(g) + 10 H2(g) + 3 Si*", "steps": [{"step": "SiH4(g) → SiH4*", "times": "5", "rev-vdW-DF2": [-0.23, 0.0, 5.2, 5.1, 5.1], "r²SCAN+rVV10": [-0.22, 0.0, 5.2, 5.1, 5.1], "optB88-vdW": [-0.28, 0.0, 5.2, 5.1, 5.1], "RPBE": [0.1, 0.1, 3.1, 3.6, 3.9]}, {"step": "SiH4* → SiH3* + H*", "times": "5", "rev-vdW-DF2": [-1.08, 0.46, 6.4, 7.2, 7.7], "r²SCAN+rVV10": [-1.25, 0.39, 7.2, 7.8, 8.3], "optB88-vdW": [-1.06, 0.55, 5.5, 6.4, 7.0], "RPBE": [-1.09, 0.6, 5.0, 6.0, 6.7], "bonds_at_the_saddle": "Si–H 1.83 Å", "log10_prefactor": 11.2}, {"step": "SiH3* → SiH2* + H*", "times": "5", "rev-vdW-DF2": [-0.35, 0.28, 8.9, 9.3, 9.6], "r²SCAN+rVV10": [-0.47, 0.24, 9.2, 9.6, 9.9], "optB88-vdW": [-0.28, 0.4, 7.5, 8.2, 8.7], "RPBE": [-0.2, 0.49, 6.6, 7.4, 8.0], "bonds_at_the_saddle": "Si–H 1.99 Å", "log10_prefactor": 11.7}, {"step": "SiH2* → SiH* + H*", "times": "5", "rev-vdW-DF2": [-0.22, 0.57, 6.9, 7.9, 8.6], "r²SCAN+rVV10": [-0.29, 0.65, 6.1, 7.3, 8.1], "optB88-vdW": [-0.13, 0.63, 6.4, 7.4, 8.2], "RPBE": [-0.25, 0.64, 6.2, 7.3, 8.1], "bonds_at_the_saddle": "Si–H 2.00 Å", "log10_prefactor": 13.0}, {"step": "SiH* → Si* + H*", "times": "5", "rev-vdW-DF2": [-0.4, 0.44, 8.8, 9.6, 10.1], "r²SCAN+rVV10": [-0.34, 0.53, 7.9, 8.8, 9.5], "optB88-vdW": [-0.42, 0.46, 8.6, 9.4, 10.0], "RPBE": [-0.44, 0.44, 8.8, 9.6, 10.1], "bonds_at_the_saddle": "Si–H 1.57 Å", "log10_prefactor": 13.4}, {"step": "Si* + O* → SiO*", "times": "2", "rev-vdW-DF2": [-0.06, 0.78, 4.6, 6.1, 7.1], "r²SCAN+rVV10": [-0.08, 0.9, 3.3, 4.9, 6.1], "optB88-vdW": [-0.05, 0.71, 5.3, 6.6, 7.6], "RPBE": [-0.17, 0.78, 4.5, 6.0, 7.0], "bonds_at_the_saddle": "O–Si 2.95 Å", "log10_prefactor": 12.9}, {"step": "SiO* → SiO(g)", "times": "2", "rev-vdW-DF2": [2.44, 2.44, -9.0, -4.6, -1.5], "r²SCAN+rVV10": [2.8, 2.8, -12.8, -7.7, -4.2], "optB88-vdW": [2.32, 2.32, -7.7, -3.5, -0.6], "RPBE": [1.97, 1.97, -4.0, -0.4, 2.0], "log10_prefactor": 16.9}, {"step": "2 H* → H2*", "times": "10", "rev-vdW-DF2": [0.98, 1.68, -3.9, -0.9, 1.2], "r²SCAN+rVV10": [1.19, 1.86, -5.8, -2.5, -0.1], "optB88-vdW": [1.0, 1.76, -4.7, -1.6, 0.6], "RPBE": [0.97, 1.75, -4.6, -1.5, 0.7], "bonds_at_the_saddle": "H–H 0.95 Å", "log10_prefactor": 13.8}, {"step": "H2* → H2(g)", "times": "10", "rev-vdW-DF2": [0.06, 0.06, 11.5, 11.4, 11.4], "r²SCAN+rVV10": [0.06, 0.06, 11.5, 11.5, 11.4], "optB88-vdW": [0.08, 0.08, 11.3, 11.3, 11.2], "RPBE": [-0.02, 0.0, 12.3, 12.1, 12.0], "log10_prefactor": 12.0}]}]}, "competing_reactions": {"fastest_steps_of_each_reactant_and_ligand": {"MoO2Br2*": [{"step": "MoO2Br2* → MoO2Br* + Br*", "values": "as above"}, {"step": "MoO2Br2* → MoOBr2* + O*", "rev-vdW-DF2": [-0.57, 0.28, 9.8, 10.3, 10.7], "r²SCAN+rVV10": [-0.82, 0.01, 12.6, 12.6, 12.6], "optB88-vdW": [-0.5, 0.36, 8.9, 9.6, 10.0], "RPBE": [-0.47, 0.4, 8.6, 9.3, 9.8], "bonds_at_the_saddle": "Mo–O 2.54 Å", "log10_prefactor": 12.8}, {"step": "MoO2Br2* + Si* → MoO2Br* + SiBr*", "rev-vdW-DF2": [-0.5, 0.98, 1.6, 3.4, 4.7], "r²SCAN+rVV10": [-0.74, 0.87, 2.8, 4.4, 5.5], "optB88-vdW": [-0.41, 0.9, 2.4, 4.1, 5.3], "RPBE": [-0.76, 1.0, 1.3, 3.2, 4.5], "bonds_at_the_saddle": "Mo–Br 2.97 Å, Br–Si 2.42 Å", "log10_prefactor": 12.0}, {"step": "MoO2Br2* → MoO2Br2(g)", "rev-vdW-DF2": [3.04, 3.04, -13.5, -8.0, -4.2], "r²SCAN+rVV10": [3.33, 3.33, -16.6, -10.6, -6.4], "optB88-vdW": [3.1, 3.1, -14.1, -8.5, -4.6], "RPBE": [1.43, 1.43, 3.7, 6.2, 7.9], "log10_prefactor": 18.8}], "SiH4*": [{"step": "SiH4* → SiH4(g)", "rev-vdW-DF2": [0.23, 0.23, 11.5, 11.7, 11.8], "r²SCAN+rVV10": [0.22, 0.22, 11.5, 11.8, 11.9], "optB88-vdW": [0.28, 0.28, 11.0, 11.3, 11.5], "RPBE": [-0.1, 0.0, 13.0, 13.1, 13.1], "log10_prefactor": 13.7}, {"step": "SiH4* → SiH3* + H*", "values": "as above"}, {"step": "SiH4* + Br* → SiH3* + HBr*", "rev-vdW-DF2": [0.71, 1.33, -2.0, 0.3, 1.9], "r²SCAN+rVV10": [0.73, 1.4, -2.8, -0.3, 1.4], "optB88-vdW": [0.76, 1.43, -3.0, -0.5, 1.2], "RPBE": [0.71, 1.53, -4.2, -1.5, 0.4], "bonds_at_the_saddle": "Si–H 1.78 Å, H–Br 1.82 Å", "log10_prefactor": 12.0}]}, "the_precursor_alone": {"about": "One dose and purge of the precursor on the clean face at 400 °C, in rev-vdW-DF2's simulation.", "gases_given_off_less_taken_up_per_nm2": {"MoO2Br2(g)": -8.3, "SiBr2(g)": 5.2, "MoOBr3(g)": 2.0, "MoBr4(g)": 0.045, "SiBr4(g)": 0.02, "MoOBr2(g)": 0.007}, "left_on_each_nm2": {"O*": 15, "SiO*": 0.11}, "one_of_its_routes": "1/15 MoSi2(s) + MoO2Br2(g) → 2/15 Mo3Si(s) + 2/3 MoOBr3(g) + 4/3 O*", "steps": [{"step": "MoO2Br2(g) → MoO2Br2*", "values": "as above"}, {"step": "MoO2Br2* → MoOBr2* + O*", "values": "as above"}, {"step": "MoOBr2* → MoBr2* + O*", "rev-vdW-DF2": [-0.62, 0.28, 9.8, 10.3, 10.7], "r²SCAN+rVV10": [-0.61, 0.36, 9.0, 9.7, 10.1], "optB88-vdW": [-0.62, 0.3, 9.7, 10.2, 10.6], "RPBE": [-0.74, 0.27, 10.0, 10.4, 10.8], "bonds_at_the_saddle": "Mo–O 2.25 Å", "log10_prefactor": 12.8}, {"step": "MoBr2* → MoBr* + Br*", "times": "1/3", "rev-vdW-DF2": [-0.04, 0.53, 7.0, 8.0, 8.7], "r²SCAN+rVV10": [0.02, 0.64, 5.8, 7.0, 7.8], "optB88-vdW": [-0.09, 0.51, 7.2, 8.2, 8.8], "RPBE": [-0.21, 0.52, 7.1, 8.0, 8.7], "bonds_at_the_saddle": "Mo–Br 3.16 Å", "log10_prefactor": 12.6}, {"step": "MoBr* → Mo* + Br*", "times": "1/3", "rev-vdW-DF2": [0.69, 0.91, 2.7, 4.4, 5.6], "r²SCAN+rVV10": [0.7, 1.0, 1.8, 3.6, 4.9], "optB88-vdW": [0.69, 0.92, 2.7, 4.4, 5.6], "RPBE": [0.68, 0.97, 2.1, 3.9, 5.2], "bonds_at_the_saddle": "Mo–Br 3.28 Å", "log10_prefactor": 12.4}, {"step": "MoBr2* + Br* → MoBr3*", "times": "2/3", "rev-vdW-DF2": [0.36, 0.44, 7.4, 8.2, 8.8], "r²SCAN+rVV10": [0.48, 0.56, 6.2, 7.2, 8.0], "optB88-vdW": [0.38, 0.45, 7.3, 8.2, 8.8], "RPBE": [0.57, 0.63, 5.4, 6.6, 7.4], "bonds_at_the_saddle": "Mo–Br 2.92 Å", "log10_prefactor": 12.1}, {"step": "MoBr3* + O* → MoOBr3*", "times": "2/3", "note": "In DFT further bonds parted beyond its top.", "rev-vdW-DF2": [0.79, 0.94, 2.5, 4.2, 5.4], "r²SCAN+rVV10": [0.75, 0.91, 2.8, 4.5, 5.7], "optB88-vdW": [0.77, 0.9, 2.8, 4.5, 5.7], "RPBE": [0.91, 0.99, 1.9, 3.7, 5.0], "bonds_at_the_saddle": "Mo–O 2.96 Å", "log10_prefactor": 12.5}, {"step": "MoOBr3* → MoOBr3(g)", "times": "2/3", "rev-vdW-DF2": [3.69, 3.69, -19.2, -12.6, -7.9], "r²SCAN+rVV10": [4.02, 4.02, -22.7, -15.5, -10.4], "optB88-vdW": [3.63, 3.63, -18.6, -12.0, -7.5], "RPBE": [1.96, 1.96, -0.8, 2.6, 5.0], "log10_prefactor": 19.9}, {"step": "Mo* → Mo(s)", "times": "1/3", "reaction_energy_eV": {"rev-vdW-DF2": -0.7, "r²SCAN+rVV10": -0.64, "optB88-vdW": -0.71, "RPBE": -0.48}}, {"step": "3/4 Mo5Si3(s) → 5/4 Mo3Si(s) + Si*", "times": "0.1067", "reaction_energy_eV": {"rev-vdW-DF2": 0.75, "r²SCAN+rVV10": 0.87, "optB88-vdW": 0.73, "RPBE": 0.77}}, {"step": "1/2 Mo(s) + Si* → 1/2 MoSi2(s)", "times": "2/3", "values": "as above"}, {"step": "5/7 MoSi2(s) → 1/7 Mo5Si3(s) + Si*", "times": "0.56", "reaction_energy_eV": {"rev-vdW-DF2": 0.59, "r²SCAN+rVV10": 0.69, "optB88-vdW": 0.53, "RPBE": 0.58}}]}, "by_thermodynamics": {"about": "Each reactant's most favourable overall reaction by itself or with the film, whatever its rate, among the calculated solids and this network's gases, by rev-vdW-DF2's free energy at 300 °C.", "MoO2Br2": {"reaction": "3/2 MoSi2(s) + MoO2Br2(g) → 1/2 Mo5Si3(s) + SiO2(s) + 1/2 SiBr4(g)", "electronic energy, and free energy at 200, 300 and 400 °C with each gas at 1 bar, in eV": {"rev-vdW-DF2": [-4.03, -3.36, -3.23, -3.11], "r²SCAN+rVV10": [-4.63, -3.96, -3.84, -3.71], "optB88-vdW": [-4.32, -3.65, -3.52, -3.4], "RPBE": [-2.99, -2.32, -2.19, -2.07]}, "agreement": "The functionals agree on the sign at 300 °C, where they differ by up to 1.65 eV, or 52% of its mean size."}, "SiH4": {"reaction": "SiH4(g) → Si(s) + 2 H2(g)", "electronic energy, and free energy at 200, 300 and 400 °C with each gas at 1 bar, in eV": {"rev-vdW-DF2": [-0.24, -0.74, -0.84, -0.94], "r²SCAN+rVV10": [-0.18, -0.69, -0.78, -0.88], "optB88-vdW": [-0.2, -0.7, -0.8, -0.9], "RPBE": [0.0, -0.51, -0.6, -0.7]}, "agreement": "The functionals agree on the sign at 300 °C, where they differ by up to 0.24 eV, or 32% of its mean size."}}, "decomposition_in_the_gas": {"method": "Single points in Gaussian bases in our DFT code, on PBE0-D3(BJ) structures, for the single steps that a search with the learned potential OrbMol-v2 found likeliest. Saddles have transition-state theory's rates, and bonds that break without one a ceiling, from rejoining at every collision. The rates are for 10 Pa of the vapour in 100 Pa of N2, and are forward ones alone, so less is lost where the products rejoin. Surfaces, chains and routes of several steps aren't counted, and can be far faster. Against 5 measured rates of silanes' and aluminium alkyls' eliminations at high pressure, the rates were off by a mean factor of 18.1 in ωB97M-V, 19.8 in PBE0-D3(BJ) and 86.0 in r²SCAN-D4. As free-energy barriers, in ωB97M-V, 8 differences between them of over 0.2 eV (0.68 on average) were 29% off, and 100% had the right sign. So ωB97M-V missed our pass mark (tenfold, with differences under 50% off and 85% right in sign). No transition metal's rate was checked, nor the slowing at low pressure. These rates aren't in the simulation.", "MoO2Br2": {"fastest_at_400_°C": "MoO2Br2 → MoO2Br + Br", "log10 of a ceiling on the calculated channels' forward rate per second at 200, 300 and 400 °C": {"ωB97M-V": [-20.3, -14.4, -10.3], "PBE0-D3(BJ)": [-22.4, -16.1, -11.7], "r²SCAN-D4": [-24.1, -17.5, -12.9], "ωB97M(2)": [-22.9, -16.5, -12.0], "CCSD(T)": [-22.0, -15.8, -11.5]}}, "SiH4": {"fastest_at_400_°C": "SiH4 → SiH2 + H2", "doubts": ["This molecule is one of the check's. At 837 °C and high pressure, ωB97M-V's rate for single molecules is 7.4 times too slow."], "log10 of the calculated channels' forward rate per second at 200, 300 and 400 °C": {"ωB97M-V": [-13.9, -9.4, -6.3], "PBE0-D3(BJ)": [-14.8, -10.2, -6.9], "r²SCAN-D4": [-15.2, -10.5, -7.2], "ωB97M(2)": [-14.9, -10.2, -7.0], "CCSD(T)": [-14.4, -9.8, -6.7]}}}}, "simulated_growth": {"about": "Simulated every 25 °C. Growth is the metal's atoms a nm² in the last cycle, and counts from 0.15. It's unlimited, as in chemical vapour deposition, if it's over 30 or if a dose of the precursor by itself still deposits over a quarter as much after 200 to 1,900 s of it, on the shared steps, which lack any traps or routes that this cycle's add. That deposit may then still be changing, by tenfold or more. What one reactant deposits otherwise is named at about that share, and etching is a net loss of the metal. Such rates assume an endless supply of gas. Self-limited growth needn't be saturated, since the cycle may clear the residues that stop a reactant by itself. A window is where growth is self-limited, the metal's share of the deposit is within 9 at.% of the film's, the precursor doesn't go on depositing with its residues, and no foreign solid is named. One is named only if it's favoured at the end of every dose (in unlimited growth, of the precursor's), among the elements and the incomplete set of compounds, nearly all binary, that were calculated. The face also has to hold over one atom a nm² of each of its foreign elements, even if only in whole ligands, so a solid may be favoured within a window too. Of several, the one that gains most for each of its atoms is named, though another may be more stable. Wherever growth passed those tests as self-limited, up to five cycles were also run with the precursor's dose 100 times as long, and likewise with that of any co-reactant with Al or Zn. The precursor's part of a deposit is its metal, and that co-reactant's is all the rest. Unless that part was then under 4.5 atoms a nm², or under 7.5 times the usual growth, whole runs followed with the dose 10 and 100 times as long, and one that swings gives its mean. A rise from one length to the next is steep if each usual dose's length adds over 0.15 atoms a nm², and over a quarter of the usual growth. Growth doesn't count as self-limited where that part passes 45 atoms a nm² (80 for the precursor on a metal, with a co-reactant of Si or B, or with one of Al or Zn where the precursor alone deposits under 0.15) with or after a steep rise, even if it then levels off. Where the hundredfold dose gave under 45, but over 13.5 and over 22.5 times the usual growth, a dose 1,000 times as long was run too, which counts only if its own rise is steep. All those runs start from the clean face, which a longer dose can poison sooner, so a rise can be missed. The amounts are given up to 400 °C, and not for the further runs. All four functionals put every checked deposition from a halide, a carbonyl or RuO4 too far uphill, by about half of its enthalpy's mean size, so a lack of growth, or etching, may be false even where they agree.", "doubt": "SiO leaves as fast as its vapour pressure in the model allows at 550 to 650 °C in rev-vdW-DF2; 550 to 650 °C in optB88-vdW; 425 to 475 °C in RPBE. That rate is an upper bound, and the pressure can be several powers of ten off, so any etching, onset or end of growth there is unsure. Near or below the simulated amounts of O*, DFT's layers rebuild the face or react, so their saturation is unsure, and a real face may go on reacting.", "rev-vdW-DF2": {"outcomes": {"50 to 550 °C": "no growth of MoSi2, with solid SiO2 favoured", "575 to 625 °C": "self-limited growth, with solid SiO2 favoured", "650 °C": "self-limited growth, with solid SiO2 favoured; a dose converts or removes nearly all of the main solid within reach, so the amounts may depend on that assumed depth"}, "°C": [100, 150, 200, 250, 300, 350, 400], "Mo in a cycle": [0.0072, 0, 0.0057, 0, 0, 0, 0], "Si in a cycle": [0.015, 0, 0.011, 0, 0, 0, 0], "Mo from the precursor alone": [0, 0, 0, 0, 0, 0, 0], "still_changing_in_the_last_cycle": "100 to 125 °C", "at_400_°C_where_the_cycles_give_no_growth": {"left_on_each_nm2": {"O*": 15, "SiO*": 5.0, "Si*": 2.0}}}, "r²SCAN+rVV10": {"outcomes": {"50 to 650 °C": "no growth of MoSi2, with solid SiO2 favoured"}, "°C": [100, 150, 200, 250, 300, 350, 400], "Mo in a cycle": [0, 0, 0, 0.0062, 0, 0, 0], "Si in a cycle": [0.014, 0, 0, 0.012, 0, 0, 0], "Mo from the precursor alone": [0, 0, 0, 0, 0, 0, 0], "still_changing_in_the_last_cycle": "150 °C", "earlier_cycles_that_did_grow_where_the_last_doesn't,_if_ten_or_more": {"75 °C": 11}, "at_400_°C_where_the_cycles_give_no_growth": {"left_on_each_nm2": {"O*": 15, "SiO*": 5.5, "Si*": 0.71}}}, "optB88-vdW": {"outcomes": {"50 to 575 °C": "no growth of MoSi2, with solid SiO2 favoured", "600 to 650 °C": "self-limited growth, with solid SiO2 favoured"}, "°C": [100, 150, 200, 250, 300, 350, 400], "Mo in a cycle": [0, 0.0095, 0, 0, 0, 0, 0], "Si in a cycle": [0, 0.025, 0.0057, 0, 0, 0, 0], "Mo from the precursor alone": [0, 0, 0, 0, 0, 0, 0], "still_changing_in_the_last_cycle": "50, 150 to 175 and 250 °C", "earlier_cycles_that_did_grow_where_the_last_doesn't,_if_ten_or_more": {"275 °C": 11}, "at_400_°C_where_the_cycles_give_no_growth": {"left_on_each_nm2": {"O*": 15, "SiO*": 5.3, "Si*": 1.2}}}, "RPBE": {"outcomes": {"50 to 425 °C": "no growth of MoSi2, with solid SiO2 favoured", "450 to 600 °C": "self-limited growth, off the film's composition, with solid SiO2 favoured", "625 to 650 °C": "self-limited growth, off the film's composition; a dose converts or removes nearly all of the main solid within reach, so the amounts may depend on that assumed depth"}, "°C": [100, 150, 200, 250, 300, 350, 400], "Mo in a cycle": [0.011, 0, 0, 0, 0, 0, 0.028], "Si in a cycle": [-0.0068, 0, 0, 0, 0.022, 0.11, 0.056], "Mo from the precursor alone": [0.009, 0, 0.0051, 0, 0, 0, -0.0065], "still_changing_in_the_last_cycle": "300 and 375 to 400 °C", "earlier_cycles_that_did_grow_where_the_last_doesn't,_if_ten_or_more": {"150 °C": 15}, "at_400_°C_where_the_cycles_give_no_growth": {"left_on_each_nm2": {"O*": 13, "SiO*": 2.4, "H*": 0.15}, "most_limiting_step": "SiO* → SiO(g), in the dose and purge of SiH4. Its barrier on the bare face is 1.97 eV. Made ten times faster both ways, it raises the growth a few cycles later from 0.027 to 0.088, the most of 1 tried that pile up no residue. Over the last 20 of 200 more cycles the mean growth is 0.076 with that haste, and 0.021 without. The gas's vapour pressure may be what limits it."}}, "rev-vdW-DF2, if every adsorbate crowds every other": {"50 to 600 °C": "no growth of MoSi2, with solid SiO2 favoured", "625 to 650 °C": "self-limited growth, with solid SiO2 favoured"}, "rev-vdW-DF2, if a metal atom can join or leave the film with one halogen, as at a kink": {"50 to 550 °C": "no growth of MoSi2, with solid SiO2 favoured", "575 to 625 °C": "self-limited growth, with solid SiO2 favoured", "650 °C": "self-limited growth, with solid SiO2 favoured; a dose converts or removes nearly all of the main solid within reach, so the amounts may depend on that assumed depth"}}, "one_simulated_cycle": {"about": "Cycle 10 of rev-vdW-DF2's simulation at 575 °C, on each nm². Only the largest amounts are given.", "doses": [{"dose": "MoO2Br2", "gases_given_off_less_taken_up": {"MoO2Br2(g)": -0.28, "SiBr2(g)": 0.21, "SiO(g)": 0.15, "MoOBr2(g)": 0.057, "MoO2Br(g)": 0.0086}, "left_after_its_purge": {"O*": 14, "SiO*": 5.5, "Si*": 0.54}, "change_in_solids": {"MoSi2(s)": 0.21}}, {"dose": "SiH4", "gases_given_off_less_taken_up": {"H2(g)": 2.2, "SiH4(g)": -1.1, "SiO(g)": 0.32}, "left_after_its_purge": {"O*": 14, "SiO*": 5.1, "Si*": 1.7}, "change_in_solids": {}}]}, "simulated_window_up_to_400_°C": {"rev-vdW-DF2": "none", "r²SCAN+rVV10": "none", "optB88-vdW": "none", "RPBE": "none", "agreement": "No functional has one.", "rev-vdW-DF2, if every adsorbate crowds every other": "none", "rev-vdW-DF2, if a metal atom can join or leave the film with one halogen, as at a kink": "none"}}